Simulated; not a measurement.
{"formula": "ZrCl", "space_group": "P-3m1", "property": "relaxed structure and formation energy", "method": {"name": "r²SCAN+rVV10", "program": "dft", "known_error": "On layered crystals in our tests, it missed measured formation enthalpies by 0.08 eV per atom and volumes by 1.9% on average. Its competing phases and elements may have used any of our builds. Put on one zero, their energies agreed within 0.13 meV per atom in nine of ten, but about one magnetic run in fifty ended in another state."}, "notes": ["A learned potential took the relaxation's first steps, and DFT finished it. No distortion of lower symmetry was looked for, except any that an order of spins or orbitals brings, so the crystal may be unstable against one.", "The hull is built from a list of measured and predicted phases of these elements, in the same method. Most of those were relaxed by a learned potential and then loosely by DFT, which in a few left the potential's cell as it was.", "In our tests the cohesive energies of 22 transition metals missed by 0.4 eV per atom on average, and a compound carries its elements' errors in proportion.", "The states at the Fermi level are averaged over about 0.1 eV.", "Without a U, r²SCAN+rVV10 can turn an insulating oxide or halide with moments into a metal.", "r²SCAN+rVV10 can give a metal moments that are too large, or that the real one lacks, and can choose the wrong order."], "caution": "Some of these results are doubtful; see the notes after them.", "structure": {"cell": {"a": 3.334, "c": 9.194}, "sites": [["Zr", "2d", "1/3", "2/3", 0.1363], ["Cl", "2d", "1/3", "2/3", 0.6683]], "relaxed_in": "r²SCAN+rVV10", "before_relaxation": {"source": "a calculated one from the Materials Project", "space_group": "P-3m1", "cell": {"a": 3.347, "c": 9.568}, "sites": [["Zr", "2d", "1/3", "2/3", 0.1311], ["Cl", "2d", "1/3", "2/3", 0.6809]]}}, "values": {"formation_energy_eV_per_atom": -1.513, "energy_above_hull_meV_per_atom": 74, "cohesive_energy_eV_per_atom": 5.16, "band_gap_eV": 0.0, "states_at_fermi_level_per_eV_per_atom": 0.4, "unenhanced_sommerfeld_coefficient_mJ_per_K2_per_mol_of_atoms": 0.93, "density_g_per_cm3": 4.75, "volume_Å3_per_atom": 22.12, "magnetic_order": "ferromagnetic", "kind_of_order_is_decided_in_this_method": false, "net_moment_μB_per_formula_unit": 0.14, "dimensions_of_bonding": 2, "is_polar": false, "nearest_neighbours_Å": {"Zr–Cl": 2.63}, "neighbours": {"Zr": "3 Cl at 2.63 Å and 9 Zr (3 at 3.16 and 6 at 3.33 Å)", "Cl": "3 Zr at 2.63 Å"}, "lowest_mixture_of_other_formulas": [{"formula": "ZrCl2", "space_group": "R3m", "share_of_atoms": 0.75, "formation_energy_eV_per_atom": -2.04, "structure_is_from": "the Materials Project"}, {"formula": "Zr", "share_of_atoms": 0.25}], "energy_above_that_mixture_meV_per_atom": 17}, "measured": ["Measured on ZrCl (R-3m): formation enthalpy -63 kcal/mol (single crystal, 298.15 K).", "Measured on ZrCl (R-3m): volume 22.37 Å³/atom (diffraction)."], "notes_on_the_results": {"notes": ["Through its 3 Cl, Zr shares corners with 6 Zr (Zr–Cl–Zr 79°).", "The strongest bonds, judged by their lengths, form layers, and the shortest contact between those is Cl–Cl at 3.64 Å.", "The formation energy is relative to ω-Zr (lower in r²SCAN+rVV10 than its usual form) and Cl₂ molecules.", "The crystal lies 74 meV per atom above another structure of this formula, one from the Materials Project in space group R-3m. That structure has a formation energy of −1.587 eV per atom and 22.6 Å³ per atom, and is listed with 4 atoms in its primitive cell. On its own mesh of k-points, that structure's gap is zero in r²SCAN+rVV10.", "The magnetic order is undecided, since the lowest states are too close to rank with confidence."]}, "run_times": {"relaxation_and_ground_state": ["r²SCAN+rVV10 single point, 6 runs: from 6 s (4 atoms, 144 k-points, spin-polarised) to 13 s (4 atoms, 400 k-points, spin-polarised, light settings) on 4 vCPUs (AMD EPYC), summing to 56 s.", "r²SCAN+rVV10 single point, 2 runs (8 atoms, 200 k-points, spin-polarised, light settings): 6 to 10 s each on 16 vCPUs (AMD EPYC).", "r²SCAN+rVV10 relaxation, 3 runs (4 atoms): from 9 s (484 k-points, spin-polarised, 7 steps) to 20 s (3,087 k-points, spin-polarised, 4 steps) on 16 vCPUs (AMD EPYC), summing to 40 s.", "r²SCAN+rVV10 single point with band energies (4 atoms, 3,087 k-points, bands at 298 k-points, spin-polarised): 13 s on 16 vCPUs (AMD EPYC).", "Together these used 22 vCPU-minutes."]}}